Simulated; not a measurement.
{"formula": "BaBi2O4", "space_group": "C2/m", "property": "pair of antisites", "of": {"defect": "Ba and Bi on each other's sites", "charge": 0}, "method": {"name": "r²SCAN+rVV10 supercell, relaxed in a fixed cell", "program": "dft", "known_error": "It wasn't checked against measurement; in our tests larger cells changed it by up to 0.52 eV, and may change it by more where the two atoms aren't neighbours or leave their sites."}, "notes": ["Two nearby atoms of unlike elements, from among Ba and Bi, were exchanged in a supercell of 84 atoms that repeats every 12.2 Å, and all atoms were relaxed in the fixed cell.", "Only the neutral defect was calculated, though in a crystal with a gap a charged one may cost less.", "An element's sites are numbered in the order in which the structure lists them.", "The values leave out spin–orbit coupling.", "The remaining notes are on the crystal's structure and ground state.", "Without spin–orbit coupling, a wide gap in r²SCAN+rVV10 of an oxide of Bi is typically within about 10% of the measured edge of absorption.", "With spin–orbit coupling a gap in r²SCAN+rVV10 is usually too narrow, so it needn't be nearer the real one than the gap without."], "caution": "The crystal's structure or ground state is in some doubt; see the notes after the results.", "values": {"energy_to_exchange_two_nearby_atoms_eV": 0.96}, "structure": {"cell": {"a": 19.614, "b": 4.425, "c": 6.076, "beta": 91.65}, "sites": [["Ba", "4i", 0.232, 0, 0.2672], ["Bi", "4i", 0.0993, 0, 0.8142], ["Bi", "4i", 0.4296, 0, 0.736], ["O", "4i", 0.0843, 0, 0.165], ["O", "4i", 0.2022, 0, 0.8403], ["O", "4i", 0.3367, 0, 0.5785], ["O", "4i", 0.4033, 0, 0.0739]], "relaxed_in": "r²SCAN+rVV10", "starting_structure": "a calculated one, made by putting other elements into a structure from the Materials Project or the Crystallography Open Database and relaxing it with the learned potential PET-OMat"}, "ground_state": {"method": "r²SCAN+rVV10", "program": "dft", "energy_above_hull_meV_per_atom": 0, "magnetic_order": "none"}, "notes_on_the_results": {"notes": ["The cheapest pair is Ba–Bi1 (3.73 Å), whose exchange takes 0.96 eV.", "The mean distance to the atoms that were nearest to each site goes from 2.74 to 2.56 Å with Bi on Ba's site (7 O, which end at 2.07 to 3.25 Å) and from 2.09 to 2.62 Å with Ba on Bi1's site (2 O, which end at 2.47 to 2.77 Å). Those atoms are each site's nearest before the swap, and needn't be so afterwards. The distances that shorten by 0.4 Å or more, to under 3.6 Å, are 1 Bi–O from 2.64 to 2.07 Å, 1 Bi–O from 2.95 to 2.38 Å and 1 Ba–O from 3.95 to 3.51 Å.", "The crystal's gap in r²SCAN+rVV10 is 3.05 eV, and the swap leaves no level deep in it, and no free electrons or holes. Its filled levels lie up to about 0.1 eV above the valence band.", "A learned potential (PET-OMat) gave DFT its first guesses, and found no other low minimum by pushing the atoms around this pair, leaving aside any in which it goes back. Also relaxed: Ba–Bi1 (4.02 Å), 0.10 eV higher; Ba–Bi2 (3.87 Å), 0.34 eV higher; Ba–Bi1 (4.28 Å), 0.66 eV higher.", "The remaining notes are on the crystal's structure and ground state.", "The crystal's relaxation moved far from the starting structure."]}, "run_times": {"this_property": ["The learned potential PET-OMat, relaxations of a supercell with an antisite pair (84 atoms, 4 defect positions): 1.7 min on 16 vCPUs (AMD EPYC).", "r²SCAN+rVV10 relaxation in a fixed cell, 3 runs (84 atoms, 6 k-points): from 42 s (6 steps) to 64 s (8 steps) on 16 vCPUs, summing to 2.8 min.", "r²SCAN+rVV10 relaxation in a fixed cell, 2 runs (84 atoms, 6 k-points, 6 steps): 5 s each on one H100 GPU.", "r²SCAN+rVV10 single point, 6 runs (84 atoms): from 41 s (12 k-points) to 1.8 min (6 k-points, spin-polarised) on 16 vCPUs, summing to 6.1 min.", "r²SCAN+rVV10 single point, 5 runs: from 9 s (14 atoms, 72 k-points) to 7.9 min (84 atoms, 6 k-points, spin-polarised) on 4 vCPUs, summing to 15 min.", "r²SCAN+rVV10 single point (84 atoms, 6 k-points, spin-polarised): 5 s on one H100 GPU.", "Together these used 3.8 vCPU-hours and 15 s of an H100.", "Its runs, timed or not, include those on the perfect crystal."]}}